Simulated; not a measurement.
{"property": "XPS core-level shifts at a defect", "host": "crystalline InGaZnO₄, with Ga and Zn ordered in rows", "formula": "InGaZnO4", "space_group": "P2/m", "defect": "a vacancy of Ga next to an interstitial H", "symbol": "v_Ga–H_i(-2)", "charge": -2, "series": ["Core-level shifts of the host's atoms around an interstitial guest next to a vacancy of Ga in crystalline InGaZnO₄, with Ga and Zn ordered in rows"], "method": "Every value is calculated by DFT, and not measured, in the plane-wave PAW program VASP 6.6.1. The cell has 168 sites, on a lattice from r²SCAN in our DFT code, with one mean-value k-point, a cutoff of 410 eV, a finer grid for the density than usual and the PAW files Ga_d_GW, H, In_d, O and Zn. The start is the lowest state of this charge in an earlier search of many sites, shapes and spins, in r²SCAN and HSE06. Its relaxation is in the meta-GGA r²SCAN, as a closed shell. That state's bonds, charges and core levels are used to choose at most three atoms, within 5.5 Å of the defect. On that structure, r²SCAN, the screened hybrid HSE06 and the GGA PBEsol give each one's binding energy as the difference of two total energies (ΔSCF), without and with a whole core hole. Its electron leaves the cell, the valence electrons relax, and the atoms and the other core electrons are held. The hole has no spin, and there is no spin–orbit coupling. Such an energy holds a constant of the PAW file, so only its shift is given, from a reference in the same supercell. Our own code aligns each cell with the perfect one by its far atoms' core levels, and takes out the potential of a charged defect's images, as Kumagai and Oba's point charges (Phys. Rev. B 89, 195205) in the crystal's calculated static permittivity. Bader charges are from critic2, with the smooth valence density summed in the whole density's basins, so they can differ from all-electron ones. The warm-ups start from neutral atoms' density, which in a charged cell draws a harmless warning from VASP's mixer (BRMIX).", "definitions": "A positive shift is to a higher binding energy. It's that between two peaks of one sample, with one Fermi level, in the limit of few defects. A defect that moves the Fermi level also moves all the peaks together, which isn't counted. A charged defect's own potential is counted, with no screening by free carriers or by a nearby defect of the other sign. The initial-state part is from the Kohn–Sham core level in the ground state, and the screening part is the rest, which is negative where the electrons screen the hole better than at the reference. The final state is the one that an SCF with a closed shell reached, and there are no satellites, widths or intensities. Few atoms lie beside a dilute defect, so a shift doesn't show that its peak could be seen. A small v is a vacancy.", "lab_check": "This method missed its lab check, whose mark was a mean miss of 25%. On 36 shifts of a host's atom with one or two known bonds changed, r²SCAN's mean miss was 0.63 eV, or 56% of the measured shifts' mean size (59% in HSE06 and 52% in PBEsol). Of the 34 that were measured at 0.3 eV or more, it gave 33 the right sign and 1 almost no shift, but it gave the smaller shift of Si–H in silicon the wrong sign. All are lines of O, C, Si, Ge or As, so no metal's line was checked, and none was measured at a lone defect in a bulk crystal. They are of the same bond at a surface, at an interface or in a film, where its strain, screening and charge differ. Our shift was too large in 13 of the 14 where our defect was charged (mostly O–H), and too small in 15 of the 22 where it was neutral. On 6 shifts between two forms of a guest, mostly in heavily doped or implanted samples, r²SCAN's mean miss was 2.55 eV (89%), with every sign right. Most of that miss is from two shifts in SiO₂ between forms of opposite charge, which it made about 2.5 times too large.", "known_error": "In our tests in r²SCAN, a cell about twice as large moved 35 shifts at 16 charged defects by a mean 0.02 eV (1.5% of their mean size) and at most 0.08, and 12 shifts at 6 neutral ones by a mean 0.04 eV (6%) and at most 0.15, at a deep defect in silicon. A cutoff of 600 eV with harder PAW files for the light elements moved 20 shifts by a mean 0.01 eV (0.7%). Like atoms' core levels in the perfect cells differ by up to 0.04 eV, and mostly by under 0.01, so a shift of under 0.1 eV means little. Searching 61 defects again, with three times the random moves, found a lower state at 7 of their 183 stable charges (4%).", "notes": ["H has no core level."], "lines": [{"line": "O 1s", "atom": "O2", "which": "an O that is bonded to H, and is on or near a site of its own, 1.0 Å from the nearest part of the defect", "neighbours_in_r²SCAN": "1 H at 0.99 Å, 2 Zn at 2.01 Å and 1 Ga at 2.14 Å", "Bader_charge_in_r²SCAN_e": -1.32, "against": "the line of O on the same kind of site in the perfect crystal", "shift_eV": {"r²SCAN": 0.67, "HSE06": 0.67, "PBEsol": 0.55}, "shift_from_the_mean_line_of_all_its_sites_eV": {"r²SCAN": 0.75, "HSE06": 0.73, "PBEsol": 0.65}, "agreement_between_methods": "The three methods agree on the sign. They span 0.12 eV, or 19% of their mean size.", "parts_in_r²SCAN_eV": {"initial_state": 0.06, "screening": 0.61}, "alignment_and_images_included_in_r²SCAN_eV": -0.62, "reference_sites_in_r²SCAN": [{"is_this_atom's": true, "share": 0.25, "neighbours": "2 Ga at 1.88 to 2.15 Å and 2 Zn at 1.97 to 1.98 Å", "Bader_charge_e": -1.3, "shift_from_the_mean_eV": 0.07}, {"share": 0.25, "neighbours": "2 Ga at 1.89 to 1.90 Å and 2 Zn at 1.99 to 2.34 Å", "Bader_charge_e": -1.3, "shift_from_the_mean_eV": 0.27}, {"share": 0.25, "neighbours": "1 Zn at 1.98 Å and 3 In at 2.15 to 2.17 Å", "Bader_charge_e": -1.28, "shift_from_the_mean_eV": -0.24}, {"share": 0.25, "neighbours": "1 Ga at 1.94 Å and 3 In at 2.21 to 2.23 Å", "Bader_charge_e": -1.3, "shift_from_the_mean_eV": -0.1}]}, {"line": "O 1s", "atom": "O5", "which": "of the O at and around the defect, the one with the largest initial-state shift, which is on or near a site of its own, 2.1 Å from the nearest part of the defect", "neighbours_in_r²SCAN": "1 Ga at 1.81 Å and 2 Zn at 1.90 to 2.02 Å", "Bader_charge_in_r²SCAN_e": -1.27, "against": "the line of O on the same kind of site in the perfect crystal", "shift_eV": {"r²SCAN": -1.75, "HSE06": -1.83, "PBEsol": -1.67}, "shift_from_the_mean_line_of_all_its_sites_eV": {"r²SCAN": -1.49, "HSE06": -1.56, "PBEsol": -1.4}, "agreement_between_methods": "The three methods agree on the sign. They span 0.16 eV, or 9% of their mean size.", "parts_in_r²SCAN_eV": {"initial_state": -1.75, "screening": 0.0}, "alignment_and_images_included_in_r²SCAN_eV": -0.61, "reference_sites_in_r²SCAN": [{"share": 0.25, "neighbours": "2 Ga at 1.88 to 2.15 Å and 2 Zn at 1.97 to 1.98 Å", "Bader_charge_e": -1.3, "shift_from_the_mean_eV": 0.07}, {"is_this_atom's": true, "share": 0.25, "neighbours": "2 Ga at 1.89 to 1.90 Å and 2 Zn at 1.99 to 2.34 Å", "Bader_charge_e": -1.3, "shift_from_the_mean_eV": 0.27}, {"share": 0.25, "neighbours": "1 Zn at 1.98 Å and 3 In at 2.15 to 2.17 Å", "Bader_charge_e": -1.28, "shift_from_the_mean_eV": -0.24}, {"share": 0.25, "neighbours": "1 Ga at 1.94 Å and 3 In at 2.21 to 2.23 Å", "Bader_charge_e": -1.3, "shift_from_the_mean_eV": -0.1}]}, {"line": "Zn 2p", "atom": "Zn11", "which": "of the Zn at and around the defect, the one with the largest initial-state shift, which is on or near a site of its own, 3.0 Å from the nearest part of the defect", "neighbours_in_r²SCAN": "5 O at 1.96 to 2.09 Å", "Bader_charge_in_r²SCAN_e": 1.34, "against": "the line of Zn in the perfect crystal", "shift_eV": {"r²SCAN": -1.04, "HSE06": -1.08, "PBEsol": -0.99}, "agreement_between_methods": "The three methods agree on the sign. They span 0.09 eV, or 9% of their mean size.", "parts_in_r²SCAN_eV": {"initial_state": -1.05, "screening": 0.01}, "alignment_and_images_included_in_r²SCAN_eV": -0.6, "reference_sites_in_r²SCAN": [{"neighbours": "5 O at 1.97 to 2.34 Å", "Bader_charge_e": 1.33}]}], "structure_in_r²SCAN": {"shape": "One H lies between the sites, with 1 O at 0.99 Å. A 5-fold site of Ga is empty, 0.90 Å from the H.", "largest_force_eV_per_Å": 0.02, "nearest_and_most_shifted_atoms": {"columns": "atom, x, y and z (Å from the defect's middle), Bader charge (e), and initial-state shift (eV; Ga 2p, In 3d, O 1s and Zn 2p) from its own site in the perfect crystal, or for one of the defect's own atoms from its reference", "rows": ["H1 0.389 0.222 0.051 +0.67 –", "O2 1.159 0.663 -0.378 -1.32 +0.06", "O3 -0.366 -0.204 1.994 -1.25 -1.46", "O4 -2.164 0.855 -0.398 -1.27 -1.74", "O5 -0.339 -2.301 -0.405 -1.27 -1.75", "Zn6 1.223 2.632 0.027 +1.33 -0.37", "Zn7 2.894 -0.263 0.035 +1.33 -0.37", "O8 -0.349 -0.201 -2.722 -1.29 -1.17", "Ga9 1.221 0.702 -2.515 +1.93 -0.62", "Zn10 -2.057 0.709 -2.412 +1.35 -1.03", "Zn11 -0.411 -2.132 -2.420 +1.34 -1.05", "In12 1.241 0.720 3.037 +1.92 -0.69", "O13 1.298 2.643 2.004 -1.29 -0.51", "O14 2.946 -0.205 2.013 -1.29 -0.47", "Zn15 -2.037 -3.049 0.012 +1.32 -0.87", "Zn16 -3.672 -0.230 0.007 +1.32 -0.86", "O17 -2.014 2.729 -2.295 -1.32 -0.94", "O18 1.355 -3.108 -2.310 -1.32 -0.96"]}, "primitive_cell_Å": ["6.6346 0.0248 0.0275", "-1.6479 2.8543 0.0000", "1.6985 0.9806 8.6074"], "supercell_matrix": [[-2, -3, 1], [0, 3, -1], [-1, -3, -1]], "nearest_image_Å": 13.2}, "run_times": ["r²SCAN relaxation in VASP, with core levels and a triplet's single point (168 atoms): 3,904 s on 16 vCPUs (AMD EPYC).", "r²SCAN relaxation of the perfect cell in VASP, with core levels (168 atoms): 1,183 s on 16 vCPUs (AMD EPYC).", "r²SCAN single point in VASP, and its Bader charges in critic2, 2 runs (168 atoms): 554 to 760 s each on 16 vCPUs (AMD EPYC, Intel Xeon).", "r²SCAN single points without a core hole and with each, in VASP, from a semilocal warm-up, 3 runs (168 atoms): 1,094 to 2,751 s each on 16 vCPUs (AMD EPYC).", "HSE06 single point without a core hole, in VASP, from a semilocal warm-up, 2 runs (168 atoms): 2,087 to 3,777 s each on 16 vCPUs (AMD EPYC, Intel Xeon).", "HSE06 single point with a core hole, in VASP, from a semilocal warm-up, 8 runs (168 atoms): 2,132 to 3,712 s each on 16 vCPUs (AMD EPYC, Intel Xeon).", "PBEsol single points without a core hole and with each, in VASP, from a semilocal warm-up, 3 runs (168 atoms): 739 to 3,202 s each on 16 vCPUs (AMD EPYC, Intel Xeon).", "PBEsol single point without a core hole, in VASP, from a semilocal warm-up (168 atoms): 293 s on 16 vCPUs (AMD EPYC)."]}